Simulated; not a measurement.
{"formula": "Y3Rh7Pd2", "space_group": "R-3m", "property": "relaxed structure and formation energy", "method": {"name": "r²SCAN", "program": "dft", "known_error": "On alloys and other crystals with few anions or none in our tests, it missed measured formation enthalpies by 0.05 eV per atom and volumes by 1.5% on average. Its competing phases and elements may have used any of our builds. Put on one zero, their energies agreed within 0.13 meV per atom in nine of ten, but about one magnetic run in fifty ended in another state."}, "notes": ["A learned potential took the relaxation's first steps, and DFT finished it. No distortion of lower symmetry was looked for, except any that an order of spins or orbitals brings, so the crystal may be unstable against one.", "The hull is built from a list of measured and predicted phases of these elements, in the same method. Most of those were relaxed by a learned potential and then loosely by DFT, which in a few left the potential's cell as it was.", "In our tests the cohesive energies of 22 transition metals missed by 0.4 eV per atom on average, and a compound carries its elements' errors in proportion.", "The states at the Fermi level are averaged over about 0.1 eV.", "A label such as Y1 counts that element's sites, in the structure's order.", "The formation energy is relative to hcp Y (ferromagnetic in r²SCAN, unlike the real metal; the moments lower that metal by about 40 meV per Y atom), fcc Rh and fcc Pd (ferromagnetic in r²SCAN, unlike the real metal; the moments lower that metal by about 10 meV per Pd atom).", "Our list of phases has no other structure of this formula, so none was compared."], "structure": {"cell": {"a": 5.234, "c": 26.204}, "sites": [["Y", "3a", 0, 0, 0], ["Y", "6c", 0, 0, 0.1394], ["Rh", "3b", 0, 0, 0.5], ["Rh", "18h", 0.1654, 0.8346, 0.2488], ["Pd", "6c", 0, 0, 0.3333]], "relaxed_in": "r²SCAN", "before_relaxation": {"source": "a guess, made by putting other elements into a known structure and scaling its cell", "space_group": "R-3m", "cell": {"a": 5.267, "c": 26.401}, "sites": [["Y", "3a", 0, 0, 0], ["Y", "6c", 0, 0, 0.1391], ["Rh", "3b", 0, 0, 0.5], ["Rh", "18h", 0.1659, 0.8341, 0.2498], ["Pd", "6c", 0, 0, 0.333]]}}, "values": {"formation_energy_eV_per_atom": -0.633, "energy_above_hull_meV_per_atom": 29, "cohesive_energy_eV_per_atom": 5.52, "band_gap_eV": 0.0, "states_at_fermi_level_per_eV_per_atom": 0.73, "unenhanced_sommerfeld_coefficient_mJ_per_K2_per_mol_of_atoms": 1.71, "density_g_per_cm3": 9.61, "volume_Å3_per_atom": 17.27, "magnetic_order": "none", "dimensions_of_bonding": 3, "is_polar": false, "nearest_neighbours_Å": {"Rh–Rh": 2.6, "Rh–Pd": 2.67, "Y–Rh": 2.99, "Y–Pd": 3.02}, "neighbours": {"Y1": "6 Pd at 3.02 Å, 12 Rh at 3.43 Å and 2 Y at 3.65 Å", "Y2": "12 Rh (6 at 2.99, 3 at 3.11 and 3 at 3.23 Å) and 4 Y (3 at 3.34 and 1 at 3.65 Å)", "Rh1": "6 Rh at 2.64 Å and 6 Y at 3.11 Å [icosahedron]", "Rh2": "5 Rh (2 at 2.60 and 3 at 2.64 Å), 2 Pd at 2.67 and 2.69 Å and 5 Y (2 at 2.99, 1 at 3.23 and 2 at 3.43 Å) [icosahedron]", "Pd": "6 Rh (3 at 2.67 and 3 at 2.69 Å), 3 Y at 3.02 Å and 3 Pd at 3.02 Å"}, "lowest_mixture_of_other_formulas": [{"formula": "YRh3", "space_group": "P6_3/mmc", "share_of_atoms": 0.778, "formation_energy_eV_per_atom": -0.598, "structure_is_from": "the Materials Project"}, {"formula": "YPd3", "space_group": "Pm-3m", "share_of_atoms": 0.222, "formation_energy_eV_per_atom": -0.883, "structure_is_from": "the Materials Project"}], "energy_above_that_mixture_meV_per_atom": 29}, "notes_on_the_results": {"notes": ["No lower state came from starting with parallel or opposed spins."]}, "run_times": {"relaxation_and_ground_state": ["The learned potential PET-MAD, first guess at the structure, which DFT may not use (12 atoms): 9 s on 4 vCPUs (AMD EPYC).", "r²SCAN single point, 16 runs (12 atoms): from 16 s (200 k-points, light settings) to 64 s (196 k-points, spin-polarised, light settings) on 4 vCPUs (Intel Xeon), summing to 8.8 min.", "r²SCAN single point, 5 runs (spin-polarised, light settings): from 11 s (24 atoms, 98 k-points) to 40 s (12 atoms, 196 k-points) on 16 vCPUs, summing to 2.2 min.", "r²SCAN relaxation, 2 runs (12 atoms): 8 s (196 k-points, 5 steps) and 17 s (500 k-points, 3 steps) on 16 vCPUs (Intel Xeon).", "r²SCAN single point with band energies (12 atoms, 256 k-points, bands at 150 k-points): 14 s on 16 vCPUs (Intel Xeon).", "Together these used 82 vCPU-minutes."]}}